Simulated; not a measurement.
{"formula": "Rb2LuScS4", "space_group": "P-3m1", "property": "spin–orbit splittings at the band edges", "method": {"name": "r²SCAN with spin–orbit coupling", "program": "dft", "known_error": "In our tests on 11 semiconductors with no atom heavier than tellurium, r²SCAN's split-off energies were typically 5% under the measured ones (in Carrier and Wei, arXiv:cond-mat/0403409), while its gaps are usually too narrow, and its spin splittings have had only one test against measurement (Sakano et al., arXiv:1205.3005)."}, "notes": ["The bands, and so the gap, were made self-consistent with spin–orbit coupling, with no atom moved.", "The crystal has an inversion, which with time reversal keeps every level twofold, so no band's spins are split.", "The remaining notes are on the crystal's structure and ground state.", "The gap in r²SCAN+rVV10 is typically 20 to 30% too narrow, by our tests."], "values": {"r²SCAN_gap_without_the_coupling_eV": 2.26, "r²SCAN_gap_with_the_coupling_eV": 2.21, "valence_top_at": "Γ", "conduction_bottom_at": "M", "valence_spin_splitting_meV": 0, "valence_spin_splitting_coefficient_α_eV_Å": 0, "conduction_spin_splitting_meV": 0, "conduction_spin_splitting_coefficient_α_eV_Å": 0}, "structure": {"cell": {"a": 3.89, "c": 15.142}, "sites": [["Rb", "2d", "1/3", "2/3", 0.2531], ["Lu", "1a", 0, 0, 0], ["Sc", "1b", 0, 0, 0.5], ["S", "2d", "1/3", "2/3", 0.5906], ["S", "2d", "1/3", "2/3", 0.9029]], "relaxed_in": "r²SCAN+rVV10", "starting_structure": "a calculated one from the Open Quantum Materials Database"}, "ground_state": {"method": "r²SCAN+rVV10", "program": "dft", "energy_above_hull_meV_per_atom": 4, "magnetic_order": "none"}, "notes_on_the_results": {"notes": ["Without the coupling, neither edge is a threefold level that lies clear of the other bands, so no split-off energy is given."]}, "run_times": {"this_property": ["r²SCAN single point, 2 runs (8 atoms): 10 s (225 k-points) and 11 s (72 k-points) on 4 vCPUs (Intel Xeon).", "r²SCAN single point with band energies, 2 runs (8 atoms, 72 k-points): 11 s (bands at 10 k-points) and 13 s (bands at 56 k-points) on 4 vCPUs (Intel Xeon).", "r²SCAN+SOC single point with band energies (8 atoms, 72 k-points, with a search for the band edges over many further k-points): 10 s on 16 vCPUs (Intel Xeon).", "Together these used 5.7 vCPU-minutes."]}}